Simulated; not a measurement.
{"formula": "LaScAu2Ga2", "space_group": "P-3m1", "property": "Mössbauer parameters", "of": {"nucleus": "197Au"}, "method": {"name": "r²SCAN", "program": "dft", "known_error": "Those of linear gold(I) were 11 to 38% too small, and those of square-planar gold(III) up to 1.9 mm/s off, most of all where the measured one is near zero."}, "notes": ["Spin–orbit coupling is left out, which can move the gradients at and beside Au. In our tests it moved some heavy elements' by next to nothing, and Bi's in Bi₂Se₃ by over half.", "The line was fitted to shifts from −1.47 to +2.45 mm/s, so one outside that range may be further off."], "structure": {"cell": {"a": 4.472, "c": 7.288}, "sites": [["La", "1a", 0, 0, 0], ["Sc", "1b", 0, 0, 0.5], ["Au", "2d", "1/3", "2/3", 0.2994], ["Ga", "2d", "1/3", "2/3", 0.7025]], "relaxed_in": "r²SCAN", "starting_structure": "a calculated one from the Alexandria database"}, "values": {"sites": {"Au": {"isomer_shift_mm_per_s": null, "quadrupole_splitting_mm_per_s": 2.37, "Vzz_1e21_V_per_m2": 22.3, "asymmetry": 0, "Vzz_axis": "along c"}}}, "ground_state": {"method": "r²SCAN", "program": "dft", "energy_above_hull_meV_per_atom": 0, "magnetic_order": "none"}, "notes_on_the_results": {"notes": ["The parameters are for atoms at rest. Velocities are for the γ ray of 77.3 keV. The splitting has the sign of eQVzz, for the ground level's tabulated quadrupole moment Q of +547 mb (Stone, IAEA, INDC(NDS)-0833, 2021).", "At Au the isomer shift comes out as +4.54 mm/s.", "By Löwdin's projections in the DFT code, Au's d orbitals hold 9.52 electrons, and dxy + dx²−y² − (dxz + dyz)/2 − dz² is −0.04, with z along the axis of Vzz. These counts move charge from anions to cations, so they compare only between sites with like neighbours, and to about 0.03 electron. A positive imbalance makes Vzz more positive, but uneven p orbitals, which aren't counted, often outweigh it.", "The isomer shift is against a source in Pt, from the density at the nucleus by a straight line that is fitted to the measured shifts of 12 sites. It misses those by nearly a fifth of their range, so the shift isn't given as a value."]}, "run_times": {"this_property": ["r²SCAN single point with electric field gradients (6 atoms, 3,564 k-points): 49 s on 4 vCPUs (Intel Xeon).", "r²SCAN single point with electric field gradients on a coarser k-mesh as a check (6 atoms, 1,764 k-points): 41 s on 4 vCPUs (Intel Xeon).", "r²SCAN single point (6 atoms, 847 k-points): 29 s on 4 vCPUs (AMD EPYC).", "Together these used 7.9 vCPU-minutes."]}}